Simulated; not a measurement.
{"formula": "K2YSbSe4", "space_group": "P2/m", "property": "spin–orbit splittings at the band edges", "method": {"name": "r²SCAN with spin–orbit coupling", "program": "dft", "known_error": "In our tests on 11 semiconductors with no atom heavier than tellurium, r²SCAN's split-off energies were typically 5% under the measured ones (in Carrier and Wei, arXiv:cond-mat/0403409), while its gaps are usually too narrow, and its spin splittings have had only one test against measurement (Sakano et al., arXiv:1205.3005)."}, "notes": ["The bands, and so the gap, were made self-consistent with spin–orbit coupling, with no atom moved.", "The crystal has an inversion, which with time reversal keeps every level twofold, so no band's spins are split.", "Coordinates of k are in the reciprocal axes of the conventional cell.", "The remaining notes are on the crystal's structure and ground state.", "The gap in r²SCAN+rVV10 is typically 20 to 30% too narrow, by our tests."], "structure": {"cell": {"a": 7.288, "b": 4.176, "c": 7.918, "beta": 107.58}, "sites": [["K", "1a", 0, 0, 0], ["K", "1e", 0.5, 0.5, 0], ["Y", "1f", 0, 0.5, 0.5], ["Sb", "1g", 0.5, 0, 0.5], ["Se", "2m", 0.2349, 0, 0.7077], ["Se", "2n", 0.2617, 0.5, 0.2911]], "relaxed_in": "r²SCAN+rVV10", "starting_structure": "a calculated one from the Alexandria database"}, "values": {"r²SCAN_gap_without_the_coupling_eV": 1.7, "r²SCAN_gap_with_the_coupling_eV": 1.63, "valence_top_at": "near k = (0.49, 0.07, 0)", "conduction_bottom_at": "zone-boundary point k = (0, 0, 0.5)", "valence_spin_splitting_meV": 0, "valence_spin_splitting_coefficient_α_eV_Å": 0, "conduction_spin_splitting_meV": 0, "conduction_spin_splitting_coefficient_α_eV_Å": 0}, "ground_state": {"method": "r²SCAN+rVV10", "program": "dft", "energy_above_hull_meV_per_atom": 11, "magnetic_order": "none"}, "notes_on_the_results": {"notes": ["Without the coupling, neither edge is a threefold level that lies clear of the other bands, so no split-off energy is given."]}, "run_times": {"this_property": ["r²SCAN single point, 2 runs (8 atoms): 8 s (48 k-points) and 17 s (168 k-points) on 4 vCPUs (Intel Xeon).", "r²SCAN single point with band energies, 3 runs (8 atoms, 48 k-points): from 11 s (bands at 23 k-points) to 20 s (bands at 98 k-points) on 4 vCPUs (Intel Xeon), summing to 43 s.", "r²SCAN+SOC single point with band energies (8 atoms, 48 k-points, with a search for the band edges over many further k-points): 23 s on 16 vCPUs (Intel Xeon).", "Together these used 11 vCPU-minutes."]}}